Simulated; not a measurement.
{"formula": "LaCuOS", "space_group": "P4/nmm", "property": "vacancy", "of": {"defect": "O vacancy", "charge": 0}, "method": {"name": "r²SCAN supercell, relaxed in a fixed cell", "program": "dft", "known_error": "In 25 pure metals the vacancy's energy was 0.3 eV from the measured one on average and up to 1.1 eV off, and O's in twelve oxides 0.8 eV and up to 1.9; no alloy or metallic compound was checked, and of magnetic compounds only two oxides, whose O vacancies were 0.3 and 0.9 eV too high."}, "notes": ["It is in a supercell of 64 atoms that repeats every 11.3 Å.", "In the compound the chemical potential of O is at most its element's, and wherever it is lower, the vacancy costs less by as much.", "Only the neutral defect was calculated, though in a crystal with a gap a charged one may cost less.", "The remaining notes are on the crystal's structure and ground state.", "r²SCAN puts Cu's and Ag's filled d levels too high, so such a compound's gap is typically 0.6 to 1.1 eV too narrow, and can close."], "structure": {"origin_choice": 2, "cell": {"a": 3.98, "c": 8.536}, "sites": [["La", "2c", 0.25, 0.25, 0.3515], ["Cu", "2a", 0.75, 0.25, 0], ["O", "2b", 0.75, 0.25, 0.5], ["S", "2c", 0.25, 0.25, 0.8419]], "relaxed_in": "r²SCAN", "starting_structure": "a measured one from the Crystallography Open Database"}, "values": {"formation_energy_with_its_atom_put_in_its_element_eV": 6.51, "the_same_with_no_atom_moved_eV": 6.65, "element_as": "O₂ molecules", "change_of_net_moment_muB": 0.0}, "ground_state": {"method": "r²SCAN", "program": "dft", "energy_above_hull_meV_per_atom": 0, "magnetic_order": "none"}, "notes_on_the_results": {"notes": ["Relaxing moves the nearest atoms: 4 La by 0.06 Å outwards; 4 O by 0.05 Å inwards.", "The crystal's gap in r²SCAN is 1.93 eV, and the vacancy leaves 2.0 electrons in it, about 1.4 eV above the valence band.", "A learned potential (PET-OMat) gave DFT its first guess, and found no other low minimum by pushing the atoms around this vacancy."]}, "run_times": {"this_property": ["The learned potential PET-OMat, relaxations of a supercell with a vacancy (63 atoms, 1 defect position): 32 s on 16 vCPUs (AMD EPYC).", "r²SCAN relaxation in a fixed cell, 2 runs (2×2×2 k-mesh): 18 s (64 atoms, 4 steps) and 27 s (63 atoms, 5 steps) on 16 vCPUs (AMD EPYC).", "r²SCAN single point, 3 runs (63 atoms): from 19 s (16 k-points) to 24 s (2×2×2 k-mesh, spin-polarised) on 16 vCPUs (AMD EPYC), summing to 65 s.", "r²SCAN single point, 3 runs: from 6 s (8 atoms, 64 k-points) to 42 s (63 atoms, 2×2×2 k-mesh) on 4 vCPUs (AMD EPYC), summing to 57 s.", "Together these used 42 vCPU-minutes.", "Its runs, timed or not, include those on the perfect crystal, but not any shared ones behind its element's energy."]}}